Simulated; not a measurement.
{"formula": "YAgS2", "space_group": "Imma", "property": "spin–orbit splittings at the band edges", "method": {"name": "r²SCAN with spin–orbit coupling", "program": "dft", "known_error": "In our tests on 11 semiconductors with no atom heavier than tellurium, r²SCAN's split-off energies were typically 5% under the measured ones (in Carrier and Wei, arXiv:cond-mat/0403409), while its gaps are usually too narrow, and its spin splittings have had only one test against measurement (Sakano et al., arXiv:1205.3005)."}, "notes": ["The bands, and so the gap, were made self-consistent with spin–orbit coupling, with no atom moved.", "The crystal has an inversion, which with time reversal keeps every level twofold, so no band's spins are split.", "Coordinates of k are in the reciprocal axes of the conventional cell.", "The remaining notes are on the crystal's structure and ground state.", "r²SCAN puts Cu's and Ag's filled d levels too high, so such a compound's gap is typically 0.6 to 1.1 eV too narrow, and can close."], "caution": "The crystal's structure or ground state is in some doubt; see the notes after the results.", "structure": {"cell": {"a": 5.418, "b": 5.436, "c": 11.997}, "sites": [["Ag", "4e", 0, 0.25, 0.1549], ["Y", "4e", 0, 0.25, 0.6254], ["S", "4e", 0, 0.25, 0.396], ["S", "4e", 0, 0.25, 0.853]], "relaxed_in": "r²SCAN", "starting_structure": "a calculated one from the Alexandria database"}, "values": {"r²SCAN_gap_without_the_coupling_eV": 1.22, "r²SCAN_gap_with_the_coupling_eV": 1.21, "valence_top_at": "near k = (0.49, 0.49, 0)", "conduction_bottom_at": "Γ", "valence_spin_splitting_meV": 0, "valence_spin_splitting_coefficient_α_eV_Å": 0, "conduction_spin_splitting_meV": 0, "conduction_spin_splitting_coefficient_α_eV_Å": 0}, "ground_state": {"method": "r²SCAN", "program": "dft", "energy_above_hull_meV_per_atom": 24, "magnetic_order": "none"}, "notes_on_the_results": {"notes": ["Without the coupling, neither edge is a threefold level that lies clear of the other bands, so no split-off energy is given.", "The remaining notes are on the crystal's structure and ground state.", "The crystal lies 24 meV per atom above another structure of this formula, one built by analogy with a form of YCuS₂, in space group Pnma."]}, "run_times": {"this_property": ["r²SCAN+SOC single point with band energies (8 atoms, 72 k-points, with a search for the band edges over many further k-points): 7 s on 16 vCPUs (Intel Xeon)."]}}